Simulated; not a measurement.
{"film": "amorphous InGaZnO₄ (cooled at 270 K/ps)", "defect": "one added H", "method": "Plane-wave PAW DFT in VASP 6.6.1, with the potentials In_d, Ga_d_GW, Zn, O and H, at 450 eV, in a periodic amorphous cell of about 72 metal atoms, made self-consistent at the one k-point (¼, ¼, ¼). Each run begins with a rough one in PBEsol, which in a charged cell gives a BRMIX warning, as it starts from neutral atoms. Every run is a single point at a structure that r²SCAN relaxed in our DFT code, in a cell that a learned potential had quenched. A defect's structure is a minimum from a search about one site. It needn't be the lowest there, nor its charge the stable one. The cell has one defect for about 100 O, and a uniform background cancels any charge. Its O are matched to the perfect film's by the least movement, which also names any vacant site, and a distance from the defect is from the nearest of that site and its H. r²SCAN and LAK are meta-GGAs, and HSE06 is a screened hybrid. A shift is a core electron's binding energy, as XPS sees it, less its element's mean in the perfect cell. An initial-state shift has no hole, and is that of the depth of r²SCAN's 1s level, for the metals too. A shift with the hole comes from the cost in total energy of taking an electron from one atom's O 1s, In 3d, Ga 2p or Zn 2p shell and out of the cell, while the valence electrons relax, without spin, and the atoms and the other core electrons are held. That cost less the 1s level's depth is set against its mean over eight O, or two atoms of that metal, drawn at random from the perfect cell, and the difference is added to the initial-state shift. A defect's cell is aligned with the perfect one on the levels of the half of the atoms that lie furthest from the defect. The atoms described are any hydroxyl's O, the nearest metal to any H on metal and, where electrons are trapped, the nearby metal or pair of metals whose spheres gain most s electrons in r²SCAN. Beside an H, those must also match the metals that hold the electrons in our DFT code. If that leaves no O or no metal, the most changed one is added, which is that within 4 Å whose 1s level the defect moves most, up or down. In, Ga and Zn count as bonded to O within 2.65, 2.35 and 2.5 Å, and to H within 2.45, 2.2 and 2.25, and H to O within 1.3.", "film's_making": "The film is modelled by 8 cubic, periodic and stoichiometric cells of 168 atoms, with no surface and no hydrogen of their own. A learned potential cooled each from a melt, at 270 K/ps from 1,900 to 700 K, at no pressure. r²SCAN relaxed the cells to zero pressure, though a cube keeps a shear stress of about 1 GPa, and aged them: it put a vacancy (neutral, and +2) or a proton at each O, or a hydride beside each metal atom, relaxed, undid that and relaxed again, and kept any form that was over 0.04 eV lower with no O–O or metal–metal bond. A wider search can still find lower ones. A sputtered or ALD film isn't made so, and its structure may differ.", "known_errors": "An initial-state shift can have the wrong sign beside a defect: in our first 450 or so defects, r²SCAN's hole added 0.4 to 1.0 eV at a hydroxyl, and took 0.3 to 1.0 eV from a metal with trapped electrons, 0.2 ± 0.1 from a hydride's metal and 0.1 ± 0.2 from an O beside a vacancy. Beside a charged defect that was alone, with no free carriers, the shifts would be roughly 0.2 eV higher for each positive charge and lower for each negative one, which can be 100% of them, and that isn't added. The few drawn atoms leave the zero of the shifts with a hole unsure by about 0.04 eV, or 8% of a shift of 0.5 eV. In five defects' cells, a cutoff of 600 eV or four k-points moved r²SCAN's shifts by at most 0.01 eV, or 2% of their mean size. Between gases, such shifts were within about 5% of those of PySCF with all electrons, though each metal had only two or three gases. No larger cell was tried, and no second code has repeated a film.", "lab_check": "Against hydroxyls' measured O 1s shifts in eight crystalline hydroxides and oxyhydroxides, r²SCAN's were 14% (0.16 eV) off on average, mostly too small, which passes our bar of 25%. LAK's and HSE06's were 12% off. In amorphous InGaZnO₄, ZnGa₂O₄ and ZnAl₂O₄, seven separations of O 1s from a metal's line, less the same in that metal's own oxide, were 92% (0.23 eV) off in r²SCAN, which misses that bar, though the sources themselves scatter by 0.1 to 0.3 eV. The shifts of metal–metal bonds in GaSe and InSe had the right sign and were 33% too small, but are too few for a test. No shift at a vacancy or a hydride was checked.", "series": "XPS shifts: added H atoms in amorphous InGaZnO₄ (cooled at 270 K/ps)", "cell": {"name": "cell 4, site 79", "atoms_with_no_defect": "In24 Ga24 Zn24 O96", "side_Å": 12.87, "film's_density_g/cm³": 5.75}, "charge": "+1", "hydrogen_is": "a hydroxyl", "atoms_within_4_Å_of_the_defect_or_described_below,_by_their_numbers_in_this_cell,_xyz_in_Å": "H 168: 0.00 0.00 0.00; O 107: -0.79 -0.11 0.57; O 99: 1.07 -0.39 -2.03; Ga 26: -1.87 -1.34 -0.46; O 141: 1.65 -0.54 1.71; Ga 36: -0.03 -0.13 2.47; O 73: -0.70 -2.49 -1.30; O 108: 2.24 1.91 -0.17; O 79: -2.68 -0.13 -1.56; In 12: -2.14 1.89 1.47; O 149: -0.08 2.24 -2.39; Ga 39: 1.41 1.21 -2.80; O 123: -1.34 3.15 0.01; O 106: 0.47 1.63 2.99; In 23: 0.74 3.32 -0.59; O 158: -1.93 0.34 2.85; Ga 33: 2.58 -2.08 1.25; O 93: 2.44 -2.54 -0.61; Ga 38: 0.73 -3.50 -0.68; Zn 68: 2.90 -1.11 -1.94; In 5: 3.24 1.00 1.56; In 13: -1.85 1.08 -3.14; O 94: 0.98 -3.43 1.32; In 4: 0.15 -2.10 -3.29; O 157: -0.02 -1.67 3.55; O 166: -3.18 -2.39 0.30", "about_this_form": ["A wider search in r²SCAN has since found a lower form at this site and charge.", "The film doesn't go back once this defect is undone, so its changes include a lasting rearrangement."], "atoms": [{"line": "O 1s of atom 107", "is": "a hydroxyl's O", "neighbours_(and_how_many_O_each_metal_has)": "Ga at 1.93 Å (4 O), Ga at 2.05 Å (5 O), In at 2.57 Å (5 O); H at 0.982 Å", "from_the_defect_Å": 0.98, "in_the_perfect_film": "Ga at 1.84 Å (4 O), Ga at 1.86 Å (4 O), In at 2.18 Å (5 O)", "moved_from_there_Å": 0.61, "initial-state_shift_in_r²SCAN_eV": 1.66, "of_which_the_change_from_the_perfect_film_eV": 1.25, "shift_with_the_hole_eV": {"r²SCAN": 2.46, "LAK": 2.6, "HSE06": 2.53}}, {"line": "In 3d of atom 12", "is": "the most changed metal within 4 Å", "neighbours": "O at 2.07, 2.08, 2.09, 2.16 and 2.57 Å; nearest metal Zn at 3.03 Å", "from_the_defect_Å": 3.21, "in_the_perfect_film": "O at 2.07, 2.12, 2.13, 2.18 and 2.23 Å; nearest metal Ga at 3.02 Å", "moved_from_there_Å": 0.04, "initial-state_shift_in_r²SCAN_eV": 0.72, "of_which_the_change_from_the_perfect_film_eV": 0.38, "shift_with_the_hole_eV": {"r²SCAN": 0.75, "LAK": 0.75, "HSE06": 0.81}}], "other_atoms_within_4_Å": {"columns": "the atom (and its neighbours), its distance from the defect in Å, its initial-state shift in r²SCAN, and the change in that from the perfect film, in eV", "rows": ["O 99 (InGaZn) 2.33 -0.37 0.07", "Ga 26 (4 O) 2.34 0.49 0.32", "O 141 (InGa2) 2.44 -0.47 -0.10", "Ga 36 (5 O, was 4 O) 2.47 0.07 0.23", "O 73 (InGa2) 2.89 0.56 -0.05", "O 108 (In2Ga) 2.94 -0.08 0.02", "O 79 (InGaZn2) 3.10 0.31 0.10", "O 149 (In3Ga) 3.28 0.26 0.05", "Ga 39 (4 O) 3.36 -0.01 0.02", "O 123 (In2Zn2) 3.42 0.38 0.23", "O 106 (Ga2Zn) 3.44 -0.16 0.19", "In 23 (5 O) 3.45 0.26 0.03", "O 158 (InGa2) 3.46 0.27 0.38", "Ga 33 (5 O) 3.54 -0.08 -0.04", "O 93 (InGa2Zn) 3.58 0.52 -0.20", "Ga 38 (5 O) 3.64 0.48 -0.10", "Zn 68 (4 O) 3.66 0.31 -0.11", "In 5 (6 O) 3.73 -0.17 -0.09", "In 13 (6 O) 3.80 0.02 0.15", "O 94 (InGa3) 3.80 0.45 -0.05", "In 4 (6 O) 3.90 0.54 0.04", "O 157 (Ga3) 3.93 0.25 -0.09", "O 166 (Ga2Zn) 3.99 0.72 0.25"]}, "initial-state_shifts_in_r²SCAN_of_the_cell's_95_O_other_than_a_hydroxyl's": {"mean_change_from_the_perfect_film_of_the_13_within_4_Å_eV": 0.06, "greatest_eV": {"here": 0.72, "at_the_same_sites_in_the_perfect_film": 0.72}, "number_over_+0.8_eV": {"here": 0, "at_the_same_sites_in_the_perfect_film": 0}}, "rough_addition_to_the_shifts_beside_the_defect_if_it_were_alone,_with_no_background_or_free_carriers,_as_a_point_charge_in_the_film's_calculated_static_permittivity_eV": 0.21, "mean_seconds_for_one_hole_on_16_vCPUs,_with_the_last_two_starting_from_r²SCAN's_orbitals": {"the start in PBEsol": 290, "r²SCAN": 502, "LAK": 558, "HSE06": 2818}, "run_times": ["r²SCAN ground state, with core levels and field gradients, in VASP, 2 runs (168 to 169 atoms): 773 to 821 s each on 16 vCPUs (AMD EPYC, Intel Xeon).", "single points with a core hole in r²SCAN, then LAK, then HSE06, in VASP, 2 runs (169 atoms): 4,048 to 4,291 s each on 16 vCPUs (AMD EPYC).", "LAK ground state, with core levels and field gradients, in VASP (169 atoms): 1,181 s on 16 vCPUs (Intel Xeon).", "HSE06 ground state, with core levels and field gradients, in VASP (169 atoms): 3,548 s on 16 vCPUs (Intel Xeon)."]}